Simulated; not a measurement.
{"material": "amorphous SiO₂/largely crystalline HfO₂ with an oxide layer of 75% Mg and 25% Ca", "family": "dipole layers between amorphous silica and largely crystalline hafnia", "design": {"dopant": "Mg", "codopant": "Ca", "share": 25}, "added_cations_1e14_per_cm2": {"Ca": 1.81, "Mg": 5.44}, "method": "Learned potentials made this structure. NEP89 quenched the two films, and PET-MAD relaxed them, and then, with every mass set to 25 u, melted the middle of the stack at 5000 K, held it at 3200 K for 4.5 ps, cooled it to 1400 K in 9 ps and then to 100 K, and relaxed it. r²SCAN at 500 eV (PAW, Γ point, dipole correction) then relaxed it for up to 12 steps, towards 0.12 eV/Å. Atoms tagged 0 stayed where the potentials put them, and those tagged 2 moved as one body. The undoped stacks' and crystalline oxides' values were calculated beforehand in the DFT code, with the same PAW files. A threshold shift is the vacuum step of a blank, which is the same stack with a layer of HfO₂, less this stack's.", "check_against_measurements": "This method missed its check: for six elements, differences between mean shifts were 0.32 V off, where 0.25 was allowed and predicting no change gives 0.44. That supports a large change's direction, and not its size. The other quantities are unchecked. No measured shift was compared for Ca.", "limits": "There is no silicon channel, gate metal or fixed charge, and the layer was put at the interface by hand. The potentials have no explicit long-range electrostatics. PET-MAD's energies favour large dipoles more than r²SCAN's do, so it probably exaggerates differences between layers. The slab's free faces can set its gap. The melt's height is fixed by an assumed volume for each oxide, which the added thickness mostly repeats.", "note": "This is one small glass. Its step scatters from glass to glass by 0.6 to 1.2 V, depending on the layer, so only the mean of many is a prediction. A state's shares are as the DFT code divides it among the atoms, and another division would give other shares.", "zero_of_the_shifts": "The blank only adds HfO₂ to HfO₂, which should shift nothing, yet its vacuum step lies 0.26 ± 0.05 V from that of the stack with no layer, for an unknown cause. So the zero of these shifts is unsure by about that much, and those from the blank were mostly more negative than the measured ones.", "threshold_shift_of_all_cells_V": {"mean": -0.391, "standard_error": 0.074, "cells": 128, "mean_from_the_stack_with_no_layer": -0.126}, "r2SCAN": {"vacuum_step_hafnia_less_silica_eV": -1.188, "slab_gap_eV": 3.962, "highest_filled_state_shares": {"Si": 0.04, "O": 0.94, "Hf": 0.0, "Ca": 0.0, "Mg": 0.01}, "lowest_empty_state_shares": {"Si": 0.0, "O": 0.39, "Hf": 0.61, "Ca": 0.0, "Mg": 0.0}, "threshold_shift_V": -0.904, "largest_force_left_eV_per_angstrom": 0.078, "dopants": {"Ca": {"effective_coordination_number": 4.98, "oxygen_bond_angstrom": 2.338, "share_of_its_oxygens_on_Si": 0.83, "share_of_its_oxygens_on_Hf": 0.33}, "Mg": {"effective_coordination_number": 3.92, "oxygen_bond_angstrom": 2.019, "share_of_its_oxygens_on_Si": 0.35, "share_of_its_oxygens_on_Hf": 0.78}}, "Si_O_Si_bridges": 42, "oxygens_on_one_Si": 12, "O_O_bonds": 0}, "structure_from_the_learned_potentials": {"cell_angstrom": [10.5, 10.5, 28.0], "elements": "Si O Si Si Si O O O O Si O O Si O O O O O Si O O Si O O Si Si O Si O Si O O O O Si O O Si O Si O O O Si Si O Si Si Si O Si O O O Si O O O O O O O O Si O O O O O Si O O O Hf Hf Hf Hf Hf Hf O Hf O Hf O O O O O Hf Hf O O O O Hf O O O Hf O O O O O Hf O O O O Hf Hf Hf Hf O O O O O O O O Hf O Hf O O O Hf O O O O Hf O O O O Hf O Hf O O Hf O Ca Mg O Mg O O Mg Mg Mg O O Mg O O Ca O", "tags": "1111011000111011111000110010011000100100011110010011110001100100001101111212212111112121222112222111121212112122121122111121122111221122222212221111111111111111", "positions_angstrom": [[9.145, 8.718, 11.87], [7.675, 9.674, 11.951], [6.209, 9.264, 11.158], [2.575, 7.792, 9.374], [8.864, 7.868, 6.298], [10.08, 2.274, 11.918], [1.94, 7.306, 10.719], [5.533, 2.681, 6.635], [7.373, 4.471, 5.995], [2.384, 2.802, 8.851], [0.291, 6.398, 14.0], [9.005, 3.772, 10.265], [5.134, 4.8, 11.791], [10.433, 10.126, 8.526], [8.471, 5.324, 14.213], [8.841, 1.192, 9.748], [9.181, 8.28, 10.3], [3.306, 1.57, 9.64], [8.012, 7.586, 9.377], [9.747, 3.645, 5.346], [7.304, 3.575, 8.439], [9.928, 2.061, 5.726], [1.094, 8.809, 14.952], [3.29, 9.322, 9.406], [4.35, 5.27, 8.755], [6.373, 3.944, 7.146], [5.328, 0.036, 10.542], [0.784, 9.171, 7.514], [3.167, 4.187, 8.636], [4.297, 7.57, 13.105], [0.866, 4.531, 12.183], [6.188, 0.344, 5.616], [8.029, 0.079, 7.462], [1.421, 7.861, 8.199], [1.02, 3.056, 11.536], [2.064, 2.247, 7.387], [4.922, 0.519, 7.969], [7.159, 4.401, 13.796], [10.311, 8.581, 6.377], [8.949, 4.845, 6.128], [3.718, 6.763, 8.835], [8.876, 7.734, 15.325], [8.684, 7.416, 12.705], [8.473, 4.571, 8.99], [4.158, 0.185, 9.338], [1.906, 10.106, 6.831], [2.13, 1.106, 6.254], [8.771, 2.301, 10.917], [5.07, 1.144, 6.469], [5.334, 5.141, 7.487], [1.56, 9.202, 13.413], [2.506, 10.421, 13.27], [5.163, 8.653, 12.231], [7.964, 5.989, 9.574], [7.746, 10.481, 5.856], [3.649, 1.097, 5.671], [9.071, 6.394, 5.623], [5.119, 4.886, 10.155], [7.827, 2.962, 14.155], [9.815, 1.931, 7.355], [0.899, 1.515, 5.256], [6.716, 4.786, 12.274], [9.45, 4.824, 7.685], [9.256, 0.728, 8.294], [8.181, 7.773, 7.783], [7.981, 8.925, 5.416], [4.375, 3.581, 12.486], [7.473, 1.936, 11.754], [8.751, 1.072, 5.139], [9.211, 6.772, 14.084], [6.631, 8.262, 9.956], [1.182, 3.004, 9.901], [0.308, 6.181, 16.872], [7.006, 9.189, 22.432], [5.138, 5.975, 15.928], [8.756, 6.605, 21.333], [5.254, 1.353, 21.33], [3.708, 4.956, 18.73], [5.254, 6.602, 21.334], [7.342, 3.29, 17.731], [5.514, 2.623, 17.646], [5.548, 0.68, 14.096], [7.404, 1.041, 13.582], [4.949, 6.543, 19.174], [1.753, 10.484, 22.802], [8.721, 0.745, 19.083], [0.009, 5.196, 20.854], [2.022, 3.941, 18.389], [0.005, 9.191, 22.433], [1.754, 6.603, 21.337], [0.001, 10.445, 20.849], [3.667, 9.448, 17.046], [5.213, 1.269, 19.236], [3.503, 10.44, 20.846], [0.005, 3.939, 22.435], [7.006, 2.466, 21.043], [1.752, 2.79, 22.858], [3.514, 1.654, 17.101], [8.596, 7.267, 17.306], [1.974, 9.216, 18.972], [1.966, 6.414, 19.232], [8.756, 8.04, 22.86], [2.112, 2.384, 12.448], [5.254, 10.481, 22.803], [6.72, 10.215, 18.744], [0.006, 7.722, 21.042], [0.089, 0.871, 17.003], [6.827, 6.179, 16.979], [8.753, 10.482, 22.807], [3.509, 7.946, 18.555], [8.756, 1.354, 21.332], [3.505, 9.189, 22.431], [0.166, 10.224, 18.732], [1.754, 8.043, 22.861], [6.274, 0.705, 17.014], [4.961, 9.246, 19.14], [7.007, 10.439, 20.847], [3.504, 7.715, 21.045], [3.34, 6.655, 16.977], [10.004, 8.801, 17.549], [1.678, 1.241, 19.119], [3.465, 0.267, 18.636], [0.004, 2.473, 21.04], [1.483, 2.437, 17.089], [8.898, 6.054, 18.968], [7.006, 7.716, 21.044], [8.752, 5.231, 22.804], [1.701, 6.822, 15.532], [2.787, 5.526, 14.612], [10.223, 3.465, 17.713], [5.255, 2.789, 22.857], [3.501, 5.188, 20.851], [0.313, 5.157, 18.609], [8.803, 0.246, 14.593], [7.002, 5.19, 20.849], [3.504, 2.466, 21.043], [5.253, 5.231, 22.807], [3.503, 3.938, 22.434], [8.756, 2.79, 22.86], [1.752, 1.355, 21.329], [5.223, 3.816, 19.25], [5.255, 8.04, 22.857], [7.005, 3.937, 22.432], [1.754, 5.232, 22.814], [3.994, 1.255, 12.339], [9.961, 9.709, 15.721], [1.494, 3.069, 15.263], [2.79, 3.73, 13.797], [4.894, 7.527, 14.597], [0.11, 9.173, 12.47], [4.764, 0.02, 15.777], [6.98, 4.982, 18.796], [1.622, 6.292, 12.284], [7.453, 8.59, 18.079], [2.623, 7.851, 13.214], [8.855, 2.11, 17.639], [4.499, 4.285, 16.909], [4.362, 6.179, 12.282], [10.168, 3.601, 14.065], [5.88, 4.67, 14.692]]}, "structure_after_r2SCAN": {"cell_angstrom": [10.5, 10.5, 28.0], "elements": "Si O Si Si Si O O O O Si O O Si O O O O O Si O O Si O O Si Si O Si O Si O O O O Si O O Si O Si O O O Si Si O Si Si Si O Si O O O Si O O O O O O O O Si O O O O O Si O O O Hf Hf Hf Hf Hf Hf O Hf O Hf O O O O O Hf Hf O O O O Hf O O O Hf O O O O O Hf O O O O Hf Hf Hf Hf O O O O O O O O Hf O Hf O O O Hf O O O O Hf O O O O Hf O Hf O O Hf O Ca Mg O Mg O O Mg Mg Mg O O Mg O O Ca O", "tags": "1111011000111011111000110010011000100100011110010011110001100100001101111212212111112121222112222111121212112122121122111121122111221122222212221111111111111111", "positions_angstrom": [[9.059, 8.832, 11.786], [7.606, 9.78, 11.856], [6.164, 9.327, 11.088], [2.574, 7.79, 9.362], [8.864, 7.868, 6.298], [10.029, 2.305, 11.894], [1.907, 7.309, 10.686], [5.533, 2.681, 6.635], [7.373, 4.471, 5.995], [2.384, 2.802, 8.851], [0.122, 6.526, 13.871], [9.023, 3.81, 10.239], [5.059, 4.908, 11.772], [10.433, 10.126, 8.526], [8.313, 5.479, 14.206], [8.829, 1.204, 9.742], [9.131, 8.356, 10.234], [3.279, 1.571, 9.638], [7.969, 7.607, 9.363], [9.747, 3.645, 5.346], [7.304, 3.575, 8.439], [9.928, 2.061, 5.726], [0.938, 8.957, 14.839], [3.283, 9.327, 9.402], [4.35, 5.27, 8.755], [6.373, 3.944, 7.146], [5.317, 0.112, 10.49], [0.784, 9.171, 7.514], [3.167, 4.187, 8.636], [4.162, 7.712, 12.988], [0.78, 4.589, 12.12], [6.188, 0.344, 5.616], [8.029, 0.079, 7.462], [1.421, 7.861, 8.199], [0.951, 3.106, 11.497], [2.064, 2.247, 7.387], [4.922, 0.519, 7.969], [7.013, 4.544, 13.801], [10.311, 8.581, 6.377], [8.949, 4.845, 6.128], [3.718, 6.763, 8.835], [8.696, 7.93, 15.177], [8.557, 7.524, 12.587], [8.459, 4.601, 8.978], [4.135, 0.194, 9.318], [1.906, 10.106, 6.831], [2.13, 1.106, 6.254], [8.739, 2.345, 10.877], [5.07, 1.144, 6.469], [5.334, 5.141, 7.487], [1.458, 9.35, 13.319], [2.44, 10.547, 13.232], [5.076, 8.748, 12.123], [7.935, 6.01, 9.571], [7.746, 10.481, 5.856], [3.649, 1.097, 5.671], [9.071, 6.394, 5.623], [5.119, 4.918, 10.144], [7.672, 3.098, 14.14], [9.815, 1.931, 7.355], [0.899, 1.515, 5.256], [6.63, 4.915, 12.269], [9.45, 4.824, 7.685], [9.256, 0.728, 8.294], [8.181, 7.773, 7.783], [7.981, 8.925, 5.416], [4.285, 3.7, 12.463], [7.405, 2.061, 11.683], [8.751, 1.072, 5.139], [9.05, 6.916, 13.991], [6.58, 8.289, 9.913], [1.157, 3.015, 9.87], [0.089, 6.426, 16.704], [6.695, 9.53, 22.252], [4.881, 6.183, 15.778], [8.445, 6.946, 21.153], [4.943, 1.695, 21.15], [3.403, 5.264, 18.576], [4.943, 6.944, 21.154], [7.039, 3.588, 17.549], [5.206, 2.93, 17.47], [5.396, 0.81, 13.946], [7.259, 1.199, 13.507], [4.639, 6.858, 19.013], [1.442, 10.825, 22.621], [8.417, 1.053, 18.878], [-0.302, 5.538, 20.674], [1.71, 4.238, 18.285], [-0.306, 9.533, 22.252], [1.443, 6.945, 21.157], [-0.309, 10.787, 20.668], [3.387, 9.728, 16.882], [4.923, 1.587, 19.06], [3.192, 10.782, 20.666], [-0.306, 4.281, 22.254], [6.695, 2.808, 20.862], [1.442, 3.131, 22.678], [3.22, 1.955, 16.952], [8.274, 7.577, 17.15], [1.682, 9.539, 18.802], [1.656, 6.736, 19.05], [8.445, 8.382, 22.68], [2.054, 2.471, 12.413], [4.943, 10.823, 22.623], [6.43, 10.543, 18.565], [-0.305, 8.063, 20.862], [-0.147, 1.135, 16.831], [6.528, 6.447, 16.847], [8.442, 10.824, 22.627], [3.221, 8.263, 18.384], [8.445, 1.695, 21.152], [3.194, 9.531, 22.251], [-0.125, 10.532, 18.574], [1.444, 8.385, 22.681], [5.964, 1.014, 16.837], [4.668, 9.568, 18.981], [6.696, 10.781, 20.667], [3.193, 8.057, 20.865], [3.094, 6.922, 16.824], [9.705, 9.068, 17.446], [1.383, 1.56, 18.956], [3.179, 0.573, 18.467], [-0.306, 2.815, 20.86], [1.206, 2.726, 16.978], [8.601, 6.385, 18.796], [6.695, 8.057, 20.863], [8.441, 5.573, 22.624], [1.513, 6.991, 15.399], [2.644, 5.726, 14.44], [9.926, 3.76, 17.517], [4.944, 3.131, 22.677], [3.19, 5.53, 20.671], [0.018, 5.451, 18.442], [8.656, 0.388, 14.474], [6.692, 5.532, 20.669], [3.193, 2.808, 20.863], [4.942, 5.572, 22.626], [3.193, 4.279, 22.254], [8.446, 3.132, 22.68], [1.441, 1.697, 21.149], [4.927, 4.131, 19.078], [4.944, 8.382, 22.677], [6.694, 4.279, 22.252], [1.444, 5.574, 22.633], [3.913, 1.376, 12.222], [9.824, 9.908, 15.605], [1.283, 3.347, 15.151], [2.657, 3.878, 13.726], [4.739, 7.745, 14.486], [0.019, 9.305, 12.373], [4.542, 0.198, 15.604], [6.684, 5.269, 18.636], [1.506, 6.36, 12.264], [7.1, 8.943, 17.77], [2.498, 8.004, 13.093], [8.551, 2.411, 17.416], [4.143, 4.546, 16.748], [4.284, 6.299, 12.212], [9.996, 3.777, 13.955], [5.714, 4.808, 14.666]]}, "run_times": ["melt and quench of 2 cells with the learned potential PET-MAD, 64 runs (160 atoms): 2,763 to 6,867 s each on 4 vCPUs (AMD EPYC).", "r²SCAN relaxation, 128 runs (160 atoms): 96 to 1,149 s each on 16 vCPUs (AMD EPYC, Intel Xeon).", "HSE06 single point, 4 runs (160 atoms): 396 to 776 s each on 16 vCPUs (AMD EPYC, Intel Xeon)."]}